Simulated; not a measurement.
{"step": "H2O2* + Cl* → OOH* + HCl*", "covered_by": "Cl*, 6 in the cell, or 6.0 a nm²", "face": "Rh(111)", "about": "Part of a network of reactions for the thermal atomic layer deposition of Rh on itself. The slab was cut from the crystal at rev-vdW-DF2's lattice (a = 3.811 Å), and is 6.6 Å thick, with its lowest 50% of atoms held. In rev-vdW-DF2's tests of this slab with Cl, CO and an adatom, a finer k-mesh than the energies' moved an energy of adsorption by up to 0.01 eV (0.6%), a wider cell (where the site was the same) by 0.04 eV (2.1%), and more held layers by 0.06 eV (3.0%), where the percentages are of those energies' mean size. The clean slab has no moment in rev-vdW-DF2, but r²SCAN+rVV10 has a magnetic state that is 3 meV an atom lower, which isn't used.", "method": "Plane-wave PAW DFT in our DFT code. rev-vdW-DF2 made the structures and vibrations, from starts that learned potentials proposed, and r²SCAN+rVV10, optB88-vdW and RPBE are single points on those structures. optB88-vdW is close kin to rev-vdW-DF2, so their agreement shows little. RPBE has no dispersion, so it binds large fragments too weakly, to the slab and to each other. A star marks what is adsorbed. Energies are electronic, with no zero-point energy unless they say so. PET-MAD ran with D3 dispersion. The slab is Rh64, with its lowest 32 atoms held, in a cell of 1.01 nm² by 22.5 Å, with a dipole correction. Its k-mesh is 2×2 shifted for structures and 3×3 shifted for energies, which are extrapolated from a Gaussian smearing of 0.2 eV. Each energy had a search for lower electronic states. rev-vdW-DF2's also tested for a magnet, and the other methods have spin only where it found one. In a bond or a structure the slab's atoms are marked (s) and the layer's (l), and z is from the slab's highest atom under the layer alone. Atoms count as bonded within 1.22 times the sum of their covalent radii plus 0.1 Å, and hollows of different stacking aren't told apart. Wavenumbers are with the slab held still, so by the reduced mass the stretch of a bond to one of its atoms is too low, by up to about half where that atom is much the lighter. The layer is held still too, so the stretch of a heavy atom's bond to one of its light atoms can be several times too low. The layer's copies are spectators, and whatever the equation names is added to them. Every structure has that same count, which stay whole on the slab but are arranged anew, and its energy is taken against the layer alone, as its own search arranged it, which needn't be the lowest way. What is added can squeeze the spectators into the rest of a small cell, which can cost more than on a wide face at this coverage. Only a metal atom that is added, bare or in a complex, may bond to spectators, and not if one of its ligands is their like. Any other bond to one counts as another species, and so as another step. Whether such a layer would form, or last at a process's temperature, isn't tested here. Each reactant and product is at its lowest found, in a cell of its own with the whole layer.", "the_layer_alone_in_rev-vdW-DF2": {"copies_by_their_bonds": {"Cl to 3 Rh": 4, "Cl to 2 Rh": 2}}, "search": "The learned potential PET-MAD began 18 scans and 40 guesses with the bonds half made, tried tops in 32 further arrangements of the spectators, and refined the lowest. DFT tried 2 of its lowest paths, and a lower one may exist. Moves between sites, of the spectators too, are taken to be faster than the step.", "known_errors": ["Against 15 barriers of small molecules on Ru, Rh, Ir and NiAl, derived from measurements (three are those of functionals that match molecular beams, one of them RPBE), the mean absolute error was 0.41 eV (46% of the mean size) in rev-vdW-DF2, 0.50 (55%) in r²SCAN+rVV10, 0.35 (39%) in optB88-vdW and 0.16 (18%) in RPBE. On average rev-vdW-DF2 put the 7 from the gas 0.56 eV (77%) too low, the 5 splittings on the surface 0.29 eV (31%) too low and the 3 recombinations 0.28 eV (22%) too high. In rev-vdW-DF2, 29 differences between them of over 0.2 eV (0.87 on average) were 58% off, and 86% had the right sign. So rev-vdW-DF2 missed our pass mark (0.2 eV and 25%, with differences under 50% off and 85% right in sign). RPBE met it. Trends between faces are barely tested. No measured case had a halogen, a precursor or a large ligand, or was on Mo or a silicide.", "That check is of clean faces. Among spectators only two values were checked, water's binding among O on Ru and CO's barrier to burning among O on Rh (with 0.44 of a layer, against the measured 0.5), and the mean absolute error was 0.18 eV (20% of the mean size) in rev-vdW-DF2, 0.33 (37%) in r²SCAN+rVV10, 0.18 (21%) in optB88-vdW and 0.27 (30%) in RPBE. These are too few for a pass.", "A lower arrangement may exist. A fragment that is no step's reactant has seldom had such a start.", "Of 161 random states and tops on covered faces, a search twice as long from another seed found one lower by over 0.1 eV for 29 (18%), by 1.12 eV at most, and only a higher one for 25. It found one for 1 of the 2 that had none.", "In 14 random cases with no spin in the narrower cells, VASP's r²SCAN+rVV10 gave the saddles' heights over their two ends within 0.008 eV of this program's on average (1.0% of their mean size), and 0.04 eV at worst."], "outcome": "On the lowest proposed path DFT couldn't converge this step's saddle, so the barrier is only an estimate, which may be too high or too low. The top is no stationary point: DFT relaxed it with its reacting coordinates held where PET-MAD's path was highest, and with springs on any other bond within the adsorbate that was about to part. ", "reaction_energy_eV": {"covered": {"rev-vdW-DF2": 0.96, "r²SCAN+rVV10": 1.09, "optB88-vdW": 0.94, "RPBE": 0.96, "range": "0.15 eV, 15% of their mean size (0.15 eV without RPBE)", "signs": "agree"}, "clean": {"rev-vdW-DF2": 1.26, "r²SCAN+rVV10": 1.48, "optB88-vdW": 1.19, "RPBE": 1.19}}, "in_rev-vdW-DF2": {"apart": {"H2O2*": "O to 1 Rh", "Cl*": "Cl to 2 Rh", "HCl*": "Cl to 1 Rh", "OOH*": "O to 3 Rh"}, "at_the_top": {"bonds_to_the_slab_Å": {"O1–Rh(s)": [1.97], "O3–Rh(s)": [2.14], "Cl5–Rh(s)": [2.48]}, "own_bonds_Å": {"O1–O3": 1.5, "O3–H4": 1.01, "H2–Cl5": 1.32}, "bader_charge_e": -0.33, "bader_charges_e": {"O1": -0.43, "H2": 0.36, "O3": -0.58, "H4": 0.58, "Cl5": -0.26}, "work_function_eV": {"the_layer_alone": 5.45, "with_it": 5.56}, "wavenumbers_cm-1": "447i 87 125 152 178 190 282 307 457 563 585 839 1254 2464 2944", "to_the_nearest_spectators_Å": ["H4–Cl(l) 1.98", "O3–Cl(l) 3.68", "Cl5–Cl(l) 3.74"]}}, "notes": ["The clean face's top is no saddle.", "Where a top lies below the reactants or the products, the barrier is only the rise to the higher of those."], "doubts": ["Some of these results are doubtful; see the notes after them."], "notes_on_the_results": {"doubts": ["In rev-vdW-DF2 2 of 5 starts of H2O2* didn't stay as they were. The lowest of those became 2 OH*, 1.69 eV below the given state, which may be short-lived.", "In rev-vdW-DF2 1 of 3 starts of H2O2* on the clean face didn't stay as they were. The lowest of those became 2 OH*, 2.79 eV below the given state, which may be short-lived.", "In rev-vdW-DF2 5 of 6 starts of OOH* didn't stay as they were. The lowest of those became OH* + O*, 2.04 eV below the given state, which may be short-lived.", "OOH* on the clean face has no bond to the surface, but a Bader charge of -0.66 e in rev-vdW-DF2. The energy of such a transfer of charge depends on the cell's area, and these functionals tend to overstate it.", "In rev-vdW-DF2 3 of 4 starts of OOH* on the clean face didn't stay as they were. The lowest of those became OH* + O*, 2.87 eV below the given state, which may be short-lived."]}, "run_times": ["a search for a fragment's layers with the learned potential PET-MAD (80 atoms): 1,320 s on 16 vCPUs (AMD EPYC).", "anneals by molecular dynamics, and relaxations with a learned potential, and not DFT (70 atoms): 82 s on one shared H100.", "relaxations with a learned potential, and not DFT (70 atoms): 1 s on one shared H100.", "rev-vdW-DF2 relaxation of a slab in our DFT code, 4 runs (70 atoms): 43 to 54 s each on 16 vCPUs (AMD EPYC).", "rev-vdW-DF2 single point on a slab in our DFT code, with a search for lower electronic states, 3 runs (70 to 75 atoms): 22 to 750 s each on 16 vCPUs (AMD EPYC, Intel Xeon).", "a search for a fragment's poses with the learned potential PET-MAD (68 atoms): 229 s on 16 vCPUs (AMD EPYC).", "a search for a step's saddles with the learned potential PET-MAD, 2 runs (69 to 75 atoms): 986 to 990 s each on 16 vCPUs (AMD EPYC).", "a search for a fragment's poses among spectators with the learned potential PET-MAD (74 atoms): 529 s on 16 vCPUs (Intel Xeon).", "rev-vdW-DF2 search for a saddle and its ends in our DFT code, with the learned potential PET-MAD choosing the steps (75 atoms): 842 s on 16 vCPUs (AMD EPYC).", "r²SCAN+rVV10 single point on a slab in our DFT code, with a search for lower electronic states, 2 runs (70 to 75 atoms): 106 to 290 s each on 16 vCPUs (AMD EPYC).", "optB88-vdW single point on a slab in our DFT code, with a search for lower electronic states, 2 runs (70 to 75 atoms): 40 to 48 s each on 16 vCPUs (AMD EPYC).", "RPBE single point on a slab in our DFT code, with a search for lower electronic states, 2 runs (70 to 75 atoms): 27 to 108 s each on 16 vCPUs (AMD EPYC, Intel Xeon).", "rev-vdW-DF2 force constants of an adsorbate by finite differences in our DFT code (75 atoms): 516 s on 16 vCPUs (Intel Xeon)."]}